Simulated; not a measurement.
{"formula": "As2S3O12", "space_group": "P2_1/c", "property": "surface energy and band edges", "of": {"face": "(0 1 0)", "termination": "O (out of AsO3), with SO (out of SO4) at 1.22 Å, O (out of SO3) at 1.47 Å, AsO2 (out of AsO3) at 1.84 Å, half a plane of As2O2 at 2.28 Å, O (out of AsO3) at 2.60 Å, SO at 2.82 Å, SO2 (out of SO3) at 3.12 Å, 3 O (out of SO4) at 3.29 Å, SO4 at 3.81 Å, SO3 at 4.00 Å, SO at 4.29 Å, AsO2 (out of AsO3) at 4.44 Å and As2O2 at 4.85 Å beneath it as cut"}, "method": {"name": "r²SCAN+rVV10 on a slab, with HSE06 for the band edges that are marked so", "program": "dft", "known_error": "In our tests on ten faces, ionisation energies were on average 0.4 eV off in HSE06 and 0.8 in r²SCAN, and up to 1.1 and 1.7 too low (MgO), and seven faces' affinities 0.3 and 0.4 eV off on average, and up to 0.9 and 1.2; the surface energy is untested."}, "notes": ["Layers, chains or molecules can stay where the learned potential left them, with forces under the limit, so the outer atoms' moves are unsure.", "The cut isn't flat, but goes round some atoms.", "The cut breaks no bond between nearest neighbours.", "The slab is bare and stoichiometric. A learned potential (PET-OMat) chose its cut and starting positions, from which r²SCAN+rVV10 relaxed it, with its middle held. A reconstruction may have been missed.", "The remaining notes are on the crystal's structure and ground state.", "The gap in r²SCAN+rVV10 is typically 20 to 30% too narrow, by our tests."], "caution": "Some of these results are doubtful; see the notes after them.", "structure": {"cell": {"a": 9.371, "b": 5.201, "c": 19.01, "beta": 89.76}, "sites": [["As", "4e", 0.1251, 0.1803, 0.3686], ["As", "4e", 0.3718, 0.2517, 0.1288], ["S", "4e", 0.1424, 0.5805, 0.6842], ["S", "4e", 0.1969, 0.0501, 0.5139], ["S", "4e", 0.4209, 0.1448, 0.8489], ["O", "4e", -0.0004, 0.5552, 0.6424], ["O", "4e", 0.1081, 0.0531, 0.5761], ["O", "4e", 0.1417, 0.2371, 0.9635], ["O", "4e", 0.156, 0.6676, 0.2125], ["O", "4e", 0.1511, 0.1382, 0.2303], ["O", "4e", 0.2174, 0.6831, 0.9761], ["O", "4e", 0.2624, 0.0709, 0.8454], ["O", "4e", 0.253, 0.5414, 0.6241], ["O", "4e", 0.3449, 0.1633, 0.5359], ["O", "4e", 0.4282, 0.1001, 0.3789], ["O", "4e", 0.4912, 0.095, 0.7833], ["O", "4e", 0.4793, 0.5521, 0.4037]], "relaxed_in": "r²SCAN+rVV10", "starting_structure": "a measured one from the Crystallography Open Database", "slab": {"atoms": 204, "thickness_A": 15.6, "surface_cell": {"a": 9.37, "b": 19.01, "gamma": 89.8}}}, "values": {"surface_energy_J_per_m2": 0.22, "ionisation_energy_eV": 8.72, "electron_affinity_eV": 3.44, "ionisation_energy_hse06_eV": 9.52, "electron_affinity_hse06_eV": 3.03, "gap_at_face_eV": 5.28, "tensile_surface_stress_averaged_over_directions_N_per_m": -0.2, "outer_atoms_move_out_from_slab_middle_A": {"O": -0.09}}, "ground_state": {"method": "r²SCAN+rVV10", "program": "dft", "energy_above_hull_meV_per_atom": 0, "magnetic_order": "none"}, "notes_on_the_results": {"notes": ["The gap at the face isn't converged with thickness: a thinner slab's is at most 4.84 eV."]}, "run_times": {"this_property": ["The learned potential PET-OMat, first guess at the structure, which DFT may not use (68 atoms): 19 s on 4 vCPUs (AMD EPYC).", "The learned potential PET-OMat, screening and relaxations of candidate slabs, 6 runs: from 8 s (at most 128 atoms) to 15 min (at most 200 atoms, 7 faces) on 16 vCPUs (AMD EPYC), summing to 33 min.", "r²SCAN+rVV10 relaxation in a fixed cell, 6 runs (cell with vacuum): from 63 s (68 atoms, 8 k-points, 10 steps) to 6.4 min (136 atoms, 4 k-points, 21 steps) on 16 vCPUs, summing to 19 min.", "r²SCAN+rVV10 single point, 12 runs: from 10 s (68 atoms, 6 k-points, cell with vacuum) to 3.7 min (204 atoms, 6 k-points, cell with vacuum) on 16 vCPUs, summing to 14 min.", "r²SCAN+rVV10 single point with band energies, 5 runs: from 11 s (68 atoms, 8 k-points, bands at 1 k-point) to 10 min (204 atoms, 6 k-points, bands at 10 k-points, cell with vacuum) on 16 vCPUs, summing to 18 min.", "HSE06 single point with band energies (68 atoms, 6 k-points, bands at 2 k-points): 53 s on 32 vCPUs (Intel Xeon).", "HSE06 single point, 3 runs (cell with vacuum): from 1.7 min (68 atoms, 6 k-points) to 7.9 min (136 atoms, 3 k-points) on 16 vCPUs (Intel Xeon), summing to 14 min.", "Together these used 27 vCPU-hours.", "These runs were for 3 cuts of its faces together."]}}